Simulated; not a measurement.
{"conductor": "Al (fcc)", "space_group": "Fm-3m (225)", "shape": "a free-standing wire along [110]", "atoms_in_the_bare_cut's_repeat": "Al23", "nominal_diameter_nm_at_r²SCAN's_lattice": 1.28, "series": ["The wires of Al (fcc) along [110]", "Conductors' bare wires of about 1.25 nm in diameter"], "about": "The ballistic conductance counts the channels that are open along the current, with the atoms at rest. It's the most that this perfect periodic structure could pass, with ideal contacts, and isn't a resistivity: a real line conducts far less once it's longer than a mean free path, and roughness can scatter its surface's states most.", "method": "Plane-wave PAW DFT in VASP, in r²SCAN, PBEsol and RPBE, at 450 eV, with the datasets Al, about 11 Å of vacuum and no dipole correction. The structure is r²SCAN's, and in PBEsol and RPBE it's scaled evenly to that method's own bulk volume, without being relaxed again. The self-consistent run, which gives the work function, has a Gaussian smearing of 0.06 eV, and k-points that span 60 Å or more. In its fixed potential we took the bands and their slopes at 67 k-points in r²SCAN, on a mesh that is 3 times as fine near the Fermi level. Our own script then continued each level linearly across its cell of that mesh, found the chemical potential at 300 K, and averaged the number of open channels over the electrons' energies. The bulk's values are calculated likewise, along the same direction. The nominal diameter and cross-section are those of a cylinder that holds the conductor's atoms at the bulk's mean volume for an atom. The excess energy is at 0 K, over as much of the bulk crystal as its atoms make. 1 fΩ m² is 10⁻¹⁵ Ω m², and one quantum is 77.5 µS.", "structure_found_by": "Of the round cuts of about this diameter through the crystal, we took the one that breaks the fewest bonds for its girth, by a count of bonds and not by DFT. It keeps r²SCAN's bulk lattice along its axis, in the shortest repeat. PBEsol relaxed all its atoms, both as cut and from a shaken start with no symmetry. The shaken one ended no lower, to within 8 meV, so r²SCAN then relaxed the other. Longer repeats and other packings weren't searched, so it needn't be the lowest form, and a real wire might reconstruct or break up. r²SCAN's relaxation has 0.1 eV of smearing, and k-points that span 40 Å or more. With those it also tried a start with parallel moments and one with mixed signs. No moment of 0.1 μB stayed that lowers the cell by 3 meV, so the final runs start with no spin. r²SCAN was also searched again with its final run's settings, from parallel and mixed moments, and the lowest settled state is taken if it's over 3 meV lower, in that method alone and with no further relaxation.", "tests": "Our sums gave free electrons' exact conductance within 1% in one, two and three dimensions, but they can miscount at a node or a small gap, usually upwards, unless the mesh there is very fine. Several metals' bulk conductances are within about 1% of those that a second code, our DFT code, gave by another method, and CoSi's and CuAl2's within 3%. A finer mesh moved most tested bulks' by at most about 1%. In six wires, of Cu, Ru, Mo, NiAl, CoSi and NbAs, a cutoff of 600 eV, 5 Å more vacuum or denser k-points in the self-consistent run moved r²SCAN's conductance by at most 1.3%, its excess energy by 0.2% and its work function by 0.09 eV (2%). Two other settings matter more. ", "lab_check": "The conductance hasn't been checked against measurements. The work functions missed our check, on 24 clean faces of ten elements, in films of 1.5 nm or more, against Derry, Kern and Worth's recommended values (as arXiv:1902.07811 quotes them). On average r²SCAN's were 0.28 eV (5.9%) off, PBEsol's 0.20 eV (4.2%) and RPBE's 0.41 eV (8.7%), mostly too low, where our mark was 5%. Their changes between faces were 38 to 43% off, against a mark of 35%, though about 89% had the right sign.", "results": {"r²SCAN": {"ballistic_conductance_along": {"[110]": {"in_quanta_of_2e2_over_h": 23.1, "per_area_of_the_cross_section_per_fOhm_m2": 1.38, "the_bulk's_per_fOhm_m2": 1.37, "over_the_bulk's": 1.01, "quanta_with_the_chemical_potential_shifted_by_eV": {"-0.2": 22.6, "-0.1": 22.3, "+0.1": 22.7, "+0.2": 25.7}, "conductivity_over_the_bulk's_if_all_states_had_one_lifetime": 0.776}}, "density_of_states_at_the_chemical_potential_per_eV_and_atom_of_the_conductor": 0.482, "the_bulk's_density_of_states": 0.375, "work_function_eV": 4.19, "excess_energy_eV_per_atom": 0.338, "excess_energy_per_nominal_surface_J_m2": 1.1}, "PBEsol": {"lengths_scaled_by": 1.0072, "ballistic_conductance_along": {"[110]": {"in_quanta_of_2e2_over_h": 23.9, "per_area_of_the_cross_section_per_fOhm_m2": 1.41, "the_bulk's_per_fOhm_m2": 1.46, "over_the_bulk's": 0.969, "quanta_with_the_chemical_potential_shifted_by_eV": {"-0.2": 24.3, "-0.1": 23.7, "+0.1": 26.4, "+0.2": 26.0}, "conductivity_over_the_bulk's_if_all_states_had_one_lifetime": 0.805}}, "density_of_states_at_the_chemical_potential_per_eV_and_atom_of_the_conductor": 0.51, "the_bulk's_density_of_states": 0.405, "work_function_eV": 4.16, "excess_energy_eV_per_atom": 0.352, "excess_energy_per_nominal_surface_J_m2": 1.12}, "RPBE": {"lengths_scaled_by": 1.0187, "ballistic_conductance_along": {"[110]": {"in_quanta_of_2e2_over_h": 23.8, "per_area_of_the_cross_section_per_fOhm_m2": 1.38, "the_bulk's_per_fOhm_m2": 1.44, "over_the_bulk's": 0.954, "quanta_with_the_chemical_potential_shifted_by_eV": {"-0.2": 24.8, "-0.1": 23.4, "+0.1": 27.3, "+0.2": 25.8}, "conductivity_over_the_bulk's_if_all_states_had_one_lifetime": 0.794}}, "density_of_states_at_the_chemical_potential_per_eV_and_atom_of_the_conductor": 0.543, "the_bulk's_density_of_states": 0.411, "work_function_eV": 4.06, "excess_energy_eV_per_atom": 0.28, "excess_energy_per_nominal_surface_J_m2": 0.87}}, "agreement_on_the_conductance_per_area": {"[110]": {"range_across_methods_as_percent_of_their_mean": 3, "it_is": "within 3% of the bulk's in at least one method"}}, "inside_the_wire": {"about": "In r²SCAN. The shares of the conductance along [110] weigh each state by its projections on the atoms' spheres, which favour d orbitals.", "a_bond_joins_atoms_of_the_ideal_cut_within_A": 3.38, "percent_of_the_bulk's_bonds_lost": 20, "mean_change_in_a_bond's_length_percent": -0.5, "widest_distance_across_between_nuclei_A": 12.2, "percent_of_atoms_that_lost_a_bond": 61, "percent_of_the_conductance_on_those": 63}, "structure_in_r²SCAN": {"repeat_A": [[2.8202, 0.0, 0.0]], "currents'_directions": {"[110]": [1.0, 0.0, 0.0]}, "atoms_A": [["Al", 0.0, 5.825, 10.089], ["Al", 1.41, 6.606, 12.38], ["Al", 1.41, 8.245, 10.062], ["Al", 1.41, 3.405, 10.116], ["Al", 1.41, 5.044, 7.799], ["Al", 0.0, 4.21, 12.373], ["Al", 0.0, 7.44, 7.806], ["Al", 0.0, 9.001, 12.335], ["Al", 0.0, 2.649, 7.843], ["Al", 1.41, 5.067, 14.698], ["Al", 1.41, 9.919, 7.838], ["Al", 1.41, 1.731, 12.34], ["Al", 1.41, 6.583, 5.48], ["Al", 0.0, 7.443, 14.677], ["Al", 0.0, 10.689, 10.085], ["Al", 0.0, 0.961, 10.093], ["Al", 0.0, 4.207, 5.501], ["Al", 0.0, 2.627, 14.611], ["Al", 0.0, 9.023, 5.568], ["Al", 1.41, 9.851, 14.639], ["Al", 1.41, 11.456, 12.368], ["Al", 1.41, 0.194, 7.81], ["Al", 1.41, 1.799, 5.539]]}, "run_times": ["r²SCAN relaxation of a bulk crystal, in VASP, 2 runs (1 atoms): 12 to 28 s each on 16 vCPUs (AMD EPYC).", "r²SCAN bands of a bulk crystal, in VASP (1 atoms): 173 s on 16 vCPUs (AMD EPYC).", "PBEsol relaxation of a bulk crystal, in VASP, 2 runs (1 atoms): 6 to 7 s each on 16 vCPUs (AMD EPYC).", "PBEsol bands of a bulk crystal, in VASP (1 atoms): 65 s on 16 vCPUs (AMD EPYC).", "RPBE relaxation of a bulk crystal, in VASP, 2 runs (1 atoms): 6 to 8 s each on 16 vCPUs (AMD EPYC).", "RPBE bands of a bulk crystal, in VASP (1 atoms): 56 s on 16 vCPUs (AMD EPYC).", "PBEsol relaxation of a wire, in VASP, 2 runs (23 atoms): 98 to 120 s each on 32 vCPUs (Intel Xeon).", "r²SCAN relaxation of a wire, in VASP (23 atoms): 268 s on 32 vCPUs (AMD EPYC).", "r²SCAN single point of a wire, in VASP, 4 runs (23 atoms): 232 to 394 s each on 32 vCPUs (AMD EPYC, Intel Xeon).", "r²SCAN bands of a wire, in VASP (23 atoms): 692 s on 32 vCPUs (AMD EPYC).", "r²SCAN single point of a bulk crystal, in VASP (1 atoms): 85 s on 16 vCPUs (AMD EPYC).", "PBEsol bands of a wire, in VASP (23 atoms): 429 s on 32 vCPUs (AMD EPYC).", "PBEsol single point of a bulk crystal, in VASP (1 atoms): 26 s on 16 vCPUs (AMD EPYC).", "RPBE bands of a wire, in VASP (23 atoms): 345 s on 32 vCPUs (Intel Xeon).", "RPBE single point of a bulk crystal, in VASP (1 atoms): 42 s on 16 vCPUs (AMD EPYC)."]}